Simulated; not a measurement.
{"formula": "Ag3NbS4", "space_group": "P-43m", "property": "point defect", "of": {"defect": "interstitial H"}, "method": {"name": "r²SCAN+rVV10 supercell at one k-point, searched from several starting structures in PBEsol, corrected for its size, and set against HSE06's band edges", "program": "VASP 6.6.1, with our DFT code for the band edges and the permittivity, and pydefect 0.10.1 for the correction"}, "notes": ["Charges from +1 to −1 were calculated, in a supercell of 48 atoms whose images lie 10.4 Å apart. There, at one mean-value k-point, away from Γ, VASP relaxed ten defect structures with PBEsol, and then, with r²SCAN+rVV10, the best at each charge that the defect held. A relaxation stops, often at its first step in the second functional, once it is predicted to gain under 4 meV more in the first or 8 meV in the second, and that gain is counted. One that runs out of steps may have up to 50 meV left. The size correction (after Kumagai and Oba) uses a static permittivity of 5.2.", "H₂ is taken as no richer than at 1000 K and 1 bar, and all else is at 0 K. Steam and hydrogen's other gaseous compounds are counted only as solids at 0 K, so in a crystal that hydrogen reduces easily the true formation energy is higher.", "Only its likeliest places were calculated, so a lower one may have been missed. Only the nearest neighbours are listed, so longer bonds may be left out. HSE06 often makes so wide a gap too narrow, by a few tenths of an eV or, in the widest, by over 2 eV, so levels may lie further from one edge or both than is given, and one just inside the true gap may be missed. The edges' error also passes into the formation energies of charged states, and of those with a shallow or localised carrier.", "The remaining notes are on the crystal's structure and ground state.", "r²SCAN+rVV10 puts Cu's and Ag's filled d levels too high, so such a compound's gap is typically 0.6 to 1.1 eV too narrow, and can close."], "caution": "Some of these results are doubtful; see the notes after them.", "structure": {"cell": {"a": 5.988}, "sites": [["Ag", "3c", 0, 0.5, 0.5], ["Nb", "1b", 0.5, 0.5, 0.5], ["S", "4e", 0.2741, 0.2741, 0.2741]], "relaxed_in": "r²SCAN+rVV10", "starting_structure": "a calculated one, made by putting other elements into a structure from the Materials Project or the Crystallography Open Database and relaxing it with the learned potential PET-OMat"}, "values": {"host_band_gap_eV": 2.56, "stable_charges": [1, 0, -1], "transition_levels": [{"charges": "+1/0", "above_valence_band_eV": 1.27, "below_conduction_band_eV": 1.29}, {"charges": "0/-1", "above_valence_band_eV": 1.71, "below_conduction_band_eV": 0.85}], "formation_energy_with_fermi_level_at_valence_band_top_eV": {"+1": 0.87, "0": 2.14, "-1": 3.85}, "formation_energy_with_fermi_level_in_mid_gap_eV": 2.14, "growth_for_these_energies": {"favours_the_defect": "most", "chemical_potentials_from_elements_at_0_K_eV": {"H": -0.71}, "in_equilibrium_with": ["H₂ gas at 1000 K and 1 bar"]}, "unpaired_electrons": {"+1": 0, "0": 1, "-1": 0}, "capture_of_a_carrier": {"charge_before": 1, "captures": "electron", "zero_phonon_line_eV": 1.29, "relaxation_energy_eV": 0.18, "mean_phonon_energy_meV": 51, "huang_rhys_factor": null, "classical_barrier_to_nonradiative_capture_eV": 1.75, "emission_peak_if_radiative_eV": 1.11, "emission_width_at_300_K_eV": 0.26}}, "ground_state": {"method": "r²SCAN+rVV10", "program": "our DFT code", "energy_above_hull_meV_per_atom": 41, "magnetic_order": "none"}, "notes_on_the_results": {"notes": ["Aligned by the mean electrostatic potential, HSE06's valence-band top lies 0.41 eV below r²SCAN+rVV10's, and its conduction-band bottom 0.31 eV above r²SCAN+rVV10's, whose gap is 1.84 eV with the supercell's settings. Unless it is said below, a deep level stays put while those edges move, so its depth changes by that edge's shift.", "At a charge of +1, it has 1 S at 1.36 Å. At a charge of 0, with one unpaired electron and 80% of the atoms' spin on one Nb, it has 1 S at 1.36 Å, and one Ag atom has moved 0.8 Å away from it. At a charge of −1, it has 1 Nb at 1.81 Å.", "At a charge of +1 the defect can capture an electron from the conduction-band bottom, which frees 1.29 eV. The atoms then move, by 3.0 amu^½ Å in mass-weighted distance, and give 0.18 eV to phonons, so the emission peaks at 1.11 eV. Of that relaxation, 0.02 eV is the correction for the cell's size, mostly for the ions' polarisation beyond it. The motion and its forces are only those within the cell. By the forces that set off that motion, the phonons' mean energy is 51 meV, and so the Huang–Rhys factor is 3.4. That makes the band 0.22 eV wide at half its height in the cold, and 0.26 eV at 300 K. The two states' parabolas cross 1.7 eV up, which is the classical barrier to capture without light. Any error in HSE06's gap passes into these energies. Stiff modes rule the phonons' mean energy, and far softer ones the atoms' motion, so that Huang–Rhys factor can't be trusted. In our tests in GaN, this method's emission peaks were 0.15 to 0.9 eV too low."], "on_the_method": {"known_error": "This sort of defect wasn't checked systematically, but donors' levels deeper than 0.1 eV were 0.4 eV from measured ones on average, and anion vacancies' 0.6 eV; formation energies were 0.5 eV off for Schottky and Frenkel pairs, nearly all in halides, and a like calculation of neutral oxygen vacancies was 0.8 eV off."}}, "run_times": {"this_property": ["Our DFT code, r²SCAN single point, 2 runs (8 atoms): 8 s (54 k-points) and 12 s (256 k-points) on 4 vCPUs (AMD EPYC).", "Our DFT code, r²SCAN single point with band energies, 2 runs (8 atoms, 54 k-points): 11 s (bands at 19 k-points) and 13 s (bands at 13 k-points) on 4 vCPUs (AMD EPYC).", "Our DFT code, HSE06 single point with band energies (8 atoms, 54 k-points, bands at 2 k-points): 43 s on 16 vCPUs (AMD EPYC).", "Our DFT code, r²SCAN single point with band energies (8 atoms, 5×5×5 k-mesh, bands at 4 k-points): 6 s on 4 vCPUs (Intel Xeon).", "Our DFT code, r²SCAN DFPT Γ-point phonons, permittivity and Born charges with their ground state (8 atoms, 5×5×5 k-mesh, further k-points of its own for the field's response): 26 s on 16 vCPUs (AMD EPYC).", "pydefect, finite-size charge corrections, 11 runs: 2 to 3 s each on 4 vCPUs (AMD EPYC), summing to 31 s.", "Its runs, timed or not, include those on the perfect crystal, and any on an element, but not those behind its hull of competing phases."]}}